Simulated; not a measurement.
{"formula": "SrY2Zn3", "space_group": "P4/mmm", "property": "orbital make-up of the electronic states", "method": {"name": "r²SCAN, with Löwdin's projections of the states", "program": "our DFT code", "known_error": "In our tests on 61 crystals, our DFT code and VASP agreed within 0.05 eV on a centre and 1 point on a share nine times in ten, but another choice of orbitals often changes a share by 10 to 60% of itself, and typically moves a centre by 0.1 eV, or by 0.3 for an early metal's d and 0.7 for a metal's p."}, "notes": ["Our DFT code projects the states on free atoms' orbitals, made orthogonal by Löwdin's method, and our own script averages over energy, so counts and shares are approximate.", "A shell's centre is the mean energy of the middle 80% of its filled states, over all its element's atoms, and its marks are the means around their 10% and 90% points. Its count includes its share of the bonds, so a formally empty shell has one too.", "In our tests against measurement (in arXiv:1505.05245 and arXiv:2007.11150), r²SCAN put the d states of Zn and Cd 1.6 to 3.2 eV too high.", "Energies are from the Fermi level, and states are counted down to −17 eV. A shell may have gaps between its marks, so its centre is a mean and needn't be a level. Weight in a distant band can pull a mark far out, and the centre too.", "Densities of states are of both spins, and are converged to about 5%, except beside narrow peaks and in dips. Those at the Fermi level are averaged over about 0.1 eV, so beside a steep edge they take in its tail.", "The rest of the states lies in shells that aren't named, such as most elements' outer s, or in no orbital, as between the atoms. Most metals' empty p shells aren't projected on, so their neighbours' counts and shares take in part of that weight.", "The empty d shell of Sr is projected on for the shares, and not for the counts.", "The d shells of Sr and Y are wide enough to take in part of the neighbours' states, so their weight in the filled states and at the Fermi level can be too high."], "structure": {"cell": {"a": 3.657, "c": 11.017}, "sites": [["Sr", "1a", 0, 0, 0], ["Y", "2g", 0, 0, 0.3417], ["Zn", "1d", 0.5, 0.5, 0.5], ["Zn", "2h", 0.5, 0.5, 0.1977]], "relaxed_in": "r²SCAN", "starting_structure": "a calculated one from the Alexandria database"}, "values": {"filled_shells": {"Y 4d": {"electrons_per_atom": 2.6, "centre_eV": -1.66, "lower_mark_eV": -4.5, "upper_mark_eV": -0.2}, "Zn 3d": {"electrons_per_atom": 10.0, "centre_eV": -7.19, "lower_mark_eV": -7.3, "upper_mark_eV": -7.0}}, "states_at_the_fermi_level_per_eV_per_atom": 0.69, "mean_states_per_eV_per_atom_in_ranges_from_the_fermi_level": {"−1.5 to 0 eV": 0.69, "−0.3 to 0 eV": 0.72, "0 to 0.3 eV": 0.68, "0 to 1.5 eV": 0.6}, "shares_at_the_fermi_level_percent": {"Y 4d": 55, "Sr 4d": 15, "Zn 3d": 1, "the rest": 29}, "states_at_the_fermi_level_per_eV_per_atom_of_its_element": {"Sr 4d": 0.63, "Y 4d": 1.15, "Zn 3d": 0.013}}, "ground_state": {"method": "r²SCAN", "program": "our DFT code", "energy_above_hull_meV_per_atom": 46, "magnetic_order": "none"}, "notes_on_the_results": {"notes": ["Within 1.5 eV of the Fermi level the density of states, per eV and atom and averaged over about 0.1 eV, is highest (0.89) at the upper end of that range. Within 1.5 eV of the Fermi level it is lowest (0.41) at +1.15 eV."]}, "run_times": {"this_property": ["Our DFT code, r²SCAN single point with density of states, 2 runs (6 atoms, 400 k-points, 1,944-point k-mesh for the density of states): 41 to 42 s each on 4 vCPUs (AMD EPYC).", "Of these, the runs added for the analysis of the shells (methods run: r²SCAN) used 2.8 vCPU-minutes.", "Of these, the runs added for the analysis of the Fermi level (methods run: r²SCAN) used 2.7 vCPU-minutes.", "A calculation may also rest on runs that weren't added for it."]}}